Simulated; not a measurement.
{"formula": "Sr10(PO4)6S", "space_group": "P-3", "property": "surface energy and band edges", "of": {"face": "(0 1 -1 1)", "termination": "O, with Sr at 0.20 Å and O at 0.65 Å beneath it as cut"}, "method": {"name": "r²SCAN on a slab, with HSE06 for the band edges that are marked so", "program": "dft", "known_error": "In our tests on ten faces, ionisation energies were on average 0.4 eV off in HSE06 and 0.8 in r²SCAN, and up to 1.1 and 1.7 too low (MgO), and seven faces' affinities 0.3 and 0.4 eV off on average, and up to 0.9 and 1.2; the surface energy is untested."}, "notes": ["The band edges are the crystal's own, and leave out the face's states in the gap.", "The cut isn't flat, but goes round some atoms.", "The cut breaks 14.6 Sr–O (2.49 to 2.77 Å) and 1.8 Sr–S (3.03 Å) bonds per nm², besides 3.6 Sr–O (3.22 Å) contacts, for the two new faces together.", "The slab is bare and stoichiometric. A learned potential (PET-OMat) chose its cut and starting positions, from which r²SCAN relaxed it, with its middle held. A reconstruction may have been missed.", "The remaining notes are on the crystal's structure and ground state.", "The gap in r²SCAN is typically 20 to 30% too narrow, by our tests."], "caution": "Some of these results are doubtful; see the notes after them.", "structure": {"cell": {"a": 9.825, "c": 7.216}, "sites": [["Sr", "2d", "1/3", "2/3", 0.0192], ["Sr", "2d", "1/3", "2/3", 0.5212], ["Sr", "6g", 0.0133, 0.2584, 0.7583], ["P", "6g", 0.0299, 0.3993, 0.2527], ["O", "6g", 0.0661, 0.312, 0.4056], ["O", "6g", 0.0999, 0.3813, 0.0694], ["O", "6g", 0.1135, 0.5778, 0.2936], ["O", "6g", 0.1495, 0.6697, 0.7613], ["S", "1a", 0, 0, 0]], "relaxed_in": "r²SCAN", "starting_structure": "a measured one from the Crystallography Open Database", "slab": {"atoms": 123, "thickness_A": 16.5, "surface_cell": {"a": 9.83, "b": 12.19, "gamma": 113.8}}}, "values": {"surface_energy_J_per_m2": 0.8, "ionisation_energy_eV": 4.61, "electron_affinity_eV": 0.72, "ionisation_energy_hse06_eV": 5.13, "electron_affinity_hse06_eV": 0.42, "gap_at_face_eV": 3.06, "filled_surface_states_above_valence_top_eV": 0.23, "empty_surface_states_below_conduction_bottom_eV": 0.6, "tensile_surface_stress_averaged_over_directions_N_per_m": -0.1, "outer_atoms_move_out_from_slab_middle_A": {"O": -0.07}}, "ground_state": {"method": "r²SCAN", "program": "dft", "energy_above_hull_meV_per_atom": 0, "magnetic_order": "none"}, "notes_on_the_results": {"notes": ["The lowest of the face's empty states lies only 1.32 eV under the vacuum level, and so may reach well outside the face."]}, "run_times": {"this_property": ["The learned potential PET-OMat, first guess at the structure, which DFT may not use (41 atoms): 11 s on 4 vCPUs (AMD EPYC).", "The learned potential PET-OMat, screening and relaxations of candidate slabs, 6 runs: from 8 s (at most 128 atoms) to 21 min (at most 128 atoms, 9 faces) on 16 vCPUs, summing to 55 min.", "r²SCAN relaxation in a fixed cell, 6 runs (cell with vacuum): from 24 s (82 atoms, 4 k-points, 5 steps) to 3.5 min (246 atoms, 2 k-points, 8 steps) on 16 vCPUs (AMD EPYC), summing to 8.8 min.", "r²SCAN single point, 15 runs: from 11 s (41 atoms, 36 k-points) to 11 min (123 atoms, 30 k-points, cell with vacuum) on 16 vCPUs (AMD EPYC), summing to 26 min.", "r²SCAN single point with band energies, 3 runs (cell with vacuum): from 72 s (123 atoms, 9 k-points, bands at 6 k-points) to 6.8 min (246 atoms, 6 k-points, bands at 10 k-points) on 16 vCPUs (AMD EPYC), summing to 10 min.", "r²SCAN single point with band energies, 2 runs (41 atoms, bands at 1 k-point): 16 s (9 k-points) and 19 s (12 k-points) on 4 vCPUs (AMD EPYC).", "HSE06 single point with band energies (41 atoms, 9 k-points, bands at 1 k-point): 29 s on 16 vCPUs (AMD EPYC).", "HSE06 single point, 2 runs (82 atoms, cell with vacuum): 81 s (2 k-points) and 94 s (4 k-points) on 16 vCPUs (AMD EPYC).", "Together these used 28 vCPU-hours.", "These runs were for 4 cuts of its faces together."]}}